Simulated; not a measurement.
{"formula": "HfRhPtAl", "space_group": "I-4m2", "property": "optical response and colour of a metal", "method": {"name": "r²SCAN", "program": "dft", "known_error": "In our tests on 21 metals, its reflectance near 633 nm missed the measured one by 4 percentage points in the median, but by 19 to 28 in copper, TiN and AuAl₂, and in an earlier test by 38 in VN."}, "notes": ["The spectrum is that of independent particles, without local fields or spin–orbit coupling. The free electrons' damping isn't calculated, but taken as 0.1 eV. The transitions between bands are smeared by 0.1 eV, and their lifetimes, which would smooth peaks and dips, are left out.", "A reflectance is a flat surface's at normal incidence, and the colour is that of its mirror reflection in daylight. They and ε are means over polarisations. The film is free-standing and has that mean ε, and the sunlight is AM1.5G. The sphere is far smaller than the wavelength, and a value for a range is a mean over photon energy.", "The lowest plasmon is taken as the first energy at which ε₁ rises through zero with an ε₂ under 2, or under 5 if that zero is sharp. The strongest peak of energy loss can lie far higher. Over 8 eV ε₁ often grazes zero, so the plasmon can be many eV wide, and another zero could have counted. Its energy hasn't been tested against measurement."], "values": {"unscreened_plasma_energy_of_free_electrons_eV": 2.66, "least_unscreened_plasma_energy_over_polarisations_eV": 2.02, "polarisation_of_plasmon_and_onset": "along c", "lowest_plasmon_eV": 17.37, "interband_onset_eV": null, "reflectance_percent": {"450 nm": 52, "550 nm": 56, "633 nm": 53, "650 nm": 53}, "permittivity_at_633_nm": {"ε1": 11, "ε2": 23}, "interband_ε2": {"0.5 eV": 43, "0.75 eV": 30, "1 eV": 27, "1.25 eV": 25, "1.5 eV": 23, "2 eV": 23, "3 eV": 14, "5 eV": 11}, "colour_CIELAB": {"L*": 79, "a*": -4, "b*": 4, "C*": 5}, "sunlight_absorbed_by_an_opaque_piece_percent": 47, "daylight_through_a_10_nm_film_percent": 18, "width_of_hyperbolic_range_eV": 0.0, "absorption_of_a_small_sphere_in_water_um2_per_um3": {"400 to 700 nm": 12, "700 to 1350 nm": 3.8}, "mean_interband_ε2_from_800_to_2500_nm": 28}, "structure": {"cell": {"a": 4.124, "c": 7.405}, "sites": [["Hf", "2a", 0, 0, 0], ["Rh", "2c", 0, 0.5, 0.25], ["Pt", "2d", 0, 0.5, 0.75], ["Al", "2b", 0, 0, 0.5]], "relaxed_in": "r²SCAN", "starting_structure": "a calculated one from the Alexandria database"}, "ground_state": {"method": "r²SCAN", "program": "dft", "energy_above_hull_meV_per_atom": 111, "magnetic_order": "none"}, "notes_on_the_results": {"notes": ["The free electrons' plasma energy is 2.66 eV (2.0 across c and 3.6 along c). The plasmon is given for light polarised along c, where the crystal conducts best. That polarisation's ε₁ first rises through zero at 0.84 eV, but with an ε₂ of 36 that is too damped to count as a plasmon. The lowest zero that is sharp, or has little loss, is the plasmon at 17.37 eV.", "For light polarised along c, the ε₂ of the transitions between bands is already over 1 at 0.3 eV, the lowest energy that is looked at, so no onset is given. A clear window, in which it stays under 1 just above the plasmon, is looked for only where the plasmon lies under 5 eV.", "At 633 nm, by axis, ε is 18 + 21i across c and −1.9 + 27i along c. Depending on the polarisation, it reflects 50% across c and 60% along c, a contrast of 10 points.", "The absorption of a small sphere of it in water has no strong, clear peak between 0.5 and 5 eV, but rises to 38 μm² per μm³ by 5 eV. The sphere's plasmon needs ε₁ near −3.5 and a small ε₂.", "From 1.66 eV to 2.95 eV, ε₁ is negative for one polarisation and positive for another, and that is the widest of several such stretches. But to count as hyperbolic it has to be larger in size than ε₂ in both, and no such range is 0.05 eV wide. Within that stretch it comes nearest at 2.34 eV, where ε is 8.6 + 27i across c and −6.4 + 20i along c."]}, "run_times": {"this_property": ["r²SCAN single point with independent-particle optics (4 atoms, 972 k-points, 486-point k-mesh for the optics, 68 bands, k·p interpolation between the k-points): 76 s on 4 vCPUs (Intel Xeon)."]}}